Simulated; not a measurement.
{"formula": "C16H6O10Ti2", "space_group": "I4_122", "property": "orbital make-up of the electronic states", "method": {"name": "r²SCAN+rVV10, with Löwdin's projections of the states", "program": "our DFT code", "known_error": "In our tests on 61 crystals, our DFT code and VASP agreed within 0.05 eV on a centre and 1 point on a share nine times in ten, but another choice of orbitals often changes a share by 10 to 60% of itself, and typically moves a centre by 0.1 eV, or by 0.3 for an early metal's d and 0.7 for a metal's p."}, "notes": ["Our DFT code projects the states on free atoms' orbitals, made orthogonal by Löwdin's method, and our own script averages over energy, so counts and shares are approximate.", "A shell's centre is the mean energy of the middle 80% of its filled states, over all its element's atoms, and its marks are the means around their 10% and 90% points. Its count includes its share of the bonds, so a formally empty shell has one too.", "What a shell has below the lowest energy that is counted, as in the 2s bands of N, O and F, is left out, so its count can be short.", "Energies are from the valence-band top, and states are counted down to −12 eV. A shell may have gaps between its marks, so its centre is a mean and needn't be a level. Weight in a distant band can pull a mark far out, and the centre too.", "The shares of the highest filled and the lowest empty state are means over any states that are degenerate with them. Those within 0.3 eV can differ, since a flatter band nearby can outweigh that state.", "The rest of the states lies in shells that aren't named, such as most elements' outer s, or in no orbital, as between the atoms. Most metals' empty p shells aren't projected on, so their neighbours' counts and shares take in part of that weight.", "The remaining notes are on the crystal's structure and ground state.", "The gap in r²SCAN+rVV10 is typically 20 to 30% too narrow, by our tests."], "values": {"filled_shells": {"Ti 3d": {"electrons_per_atom": 1.9, "centre_eV": -3.47, "lower_mark_eV": -7.1, "upper_mark_eV": -1.4}, "H 1s": {"electrons_per_atom": 0.7, "centre_eV": -5.39, "lower_mark_eV": -9.7, "upper_mark_eV": -3.0}, "C 2p": {"electrons_per_atom": 2.5, "centre_eV": -4.71, "lower_mark_eV": -9.5, "upper_mark_eV": -0.8}, "O 2p": {"electrons_per_atom": 4.7, "centre_eV": -3.23, "lower_mark_eV": -7.3, "upper_mark_eV": -1.0}}, "shares_within_0.3_eV_of_the_valence_band_top_percent": {"C 2p": 94, "O 2p": 5, "the rest": 1}, "shares_within_0.3_eV_of_the_conduction_band_bottom_percent": {"Ti 3d": 75, "C 2p": 17, "O 2p": 7, "the rest": 2}, "shares_of_the_highest_filled_state_percent": {"C 2p": 94, "O 2p": 5, "the rest": 1}, "shares_of_the_lowest_empty_state_percent": {"Ti 3d": 74, "C 2p": 20, "O 2p": 5, "the rest": 1}}, "structure": {"cell": {"a": 15.1, "c": 11.96}, "sites": [["Ti", "8e", 0.1974, 0.8026, 0], ["H", "8c", 0, 0, 0.113], ["H", "16g", 0.0689, 0.6246, 0.8282], ["C", "8c", 0, 0, 0.2034], ["C", "8c", 0, 0, 0.4385], ["C", "16g", 0.0391, 0.569, 0.8711], ["C", "16g", 0.0409, 0.5679, 0.9875], ["C", "16g", 0.0897, 0.6392, 0.0467], ["O", "8f", 0.7569, 0.25, 0.125], ["O", "16g", 0.1025, 0.7108, 0.9933], ["O", "16g", 0.1163, 0.6237, 0.1441]], "relaxed_in": "r²SCAN+rVV10", "starting_structure": "a measured one from the Crystallography Open Database"}, "ground_state": {"method": "r²SCAN+rVV10", "program": "our DFT code", "energy_above_hull_meV_per_atom": 183, "magnetic_order": "none"}, "run_times": {"this_property": ["Our DFT code, r²SCAN+rVV10 single point with density of states (68 atoms, 3×3×3 k-mesh, 6×6×6 k-mesh for the density of states): 4.0 min on 16 vCPUs (AMD EPYC)."]}}